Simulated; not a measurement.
{"fragment": "SiBr3", "formula": "SiBr3", "face": "ZrSi₂(021)", "about": "Part of a network of reactions for the thermal atomic layer deposition of ZrSi2 on itself. The slab was cut from the crystal at rev-vdW-DF2's lattice (a = 3.698, b = 14.789, c = 3.674 Å), and is 8.9 Å thick, with its lowest 56% of atoms held and Si outermost. In rev-vdW-DF2 it had the lowest surface energy, by only 2.8%, of 36 endings of 9 low-index faces that aren't polar, each in its smallest cell, at chemical potentials midway between those of the film's equilibria with its two neighbouring solids. In rev-vdW-DF2's tests of this slab with Cl, CO and an adatom, a finer k-mesh than the energies' moved an energy of adsorption by up to 0.02 eV (1.3%), a wider cell (where the site was the same) by 0.03 eV (2.3%), and more held layers by 0.10 eV (7.1%), where the percentages are of those energies' mean size. By rev-vdW-DF2's static energies this ending would take up more Si even at the film's Si-poor limit, so a lone fragment here binds to a face that would probably be partly covered.", "method": "Plane-wave PAW DFT. rev-vdW-DF2 made the structures and vibrations, from starts that learned potentials proposed, and r²SCAN+rVV10, optB88-vdW and RPBE are single points on those structures. optB88-vdW is close kin to rev-vdW-DF2, so their agreement shows little, and RPBE has no dispersion, so it binds large fragments too weakly. A star marks what is adsorbed. Each fragment is alone in its cell on a clean face, where a film that grows is crowded and rough. Energies are electronic, with no zero-point energy unless they say so. The slab is Zr18Si36, with its lowest 30 atoms held, in a cell of 0.92 nm² by 25 Å, with a dipole correction. Its k-mesh is 2×2 shifted for structures and 3×3 for energies, which are extrapolated from a Gaussian smearing of 0.2 eV. Each energy had a search for lower electronic states. rev-vdW-DF2's also tested for a magnet, and the other methods have spin only where it found one. Free molecules and solids were relaxed in rev-vdW-DF2 too, in cells and meshes of their own, and each method has one cutoff for them and the slab. Atoms count as bonded within 1.22 times the sum of their covalent radii plus 0.1 Å, and hollows of different stacking aren't told apart. Wavenumbers are with the slab held still, so by the reduced mass the stretch of a bond to one of its atoms is too low, by up to about half where that atom is much the lighter.", "search": "The learned potential PET-MAD relaxed 112 starts, which were made by docking it at random sites. It then tried 64 changes to the lowest. Another learned potential relaxed 144 more starts. DFT relaxed 5 of the proposed structures.", "known_errors": ["Against 9 binding energies of H, O and small molecules on Ru, Rh and Ir, derived from measurements, the mean absolute error was 0.33 eV (29% of the mean size) in rev-vdW-DF2, 0.49 (43%) in r²SCAN+rVV10, 0.33 (29%) in optB88-vdW and 0.29 (25%) in RPBE. In rev-vdW-DF2, all of them were too strong. RPBE's error is mostly that of NH₃ and two alkanes, which it binds too weakly or not at all. In rev-vdW-DF2, 7 differences between them of over 0.2 eV (0.61 on average) were 25% off, and 100% had the right sign. So rev-vdW-DF2 missed our pass mark (0.2 eV and 25%, with differences under 50% off and 85% right in sign). Trends between faces are barely tested. No measured case had a halogen, a precursor or a large ligand, or was on Mo or a compound.", "A random 75 early fragments were searched again, about three times as hard and from another seed. In rev-vdW-DF2 that found a state over 0.1 eV lower (3% of a mean formation energy) in 6 of them, by at most 0.8 eV. The larger ones among them had had about 50 to 65 starts on PET-MAD, where later ones have 112."], "first_starts_that_became_something_else_on_PET-MAD": {"SiBr2* + Br*": 36, "SiBr* + 2 Br*": 1}, "formation_energy_eV": {"reaction": "3 HBr(g) + SiH4(g) → SiBr3* + 3.5 H2(g)", "rev-vdW-DF2": -3.58, "r²SCAN+rVV10": -3.73, "optB88-vdW": -3.69, "RPBE": -2.33, "range": "1.40 eV, 42% of their mean size (0.15 eV without RPBE)", "signs": "agree"}, "in_rev-vdW-DF2": {"bonded": "Br to 1 Zr; Si to 1 Si", "bonds_to_the_slab_Å": {"Br1–Zr(s)": [3.13], "Si2–Si(s)": [2.31]}, "own_bonds_Å": {"Br1–Si2": 2.29, "Si2–Br3": 2.24, "Si2–Br4": 2.24}, "bader_charge_e": -0.46, "bader_charges_e": {"Br1": -0.64, "Si2": 1.44, "Br3": -0.63, "Br4": -0.63}, "work_function_eV": {"clean": 4.95, "with_it": 4.86}, "d_band_centre_of_the_bonded_atoms_when_clean_eV": 1.31, "largest_move_of_a_slab_atom_Å": 0.26, "wavenumbers_cm-1": "21 29 32 49 58 75 96 111 174 372 416 419", "poses_and_their_eV_above_it_on_the_structures_mesh": [["Br to 1 Zr; Si to 1 Si", 0.0], ["Si to 1 Si; Br to 1 Zr", 0.0], ["Br to 1 Zr (×2); Si to 1 Zr", 0.32]], "structure_Å": "Br1 0.00 0.00 2.10; Si2 1.87 -1.25 1.68; Br3 1.60 -3.23 2.71; Br4 3.59 -0.25 2.71; Zr(s) -0.30 0.21 -1.01; Si(s) 2.03 -1.36 -0.62"}, "run_times": ["a search for a fragment's poses with the learned potential PET-MAD (58 atoms): 232 s on 16 vCPUs (AMD EPYC).", "relaxations with a learned potential, and not DFT (58 atoms): 9 s on one shared H100.", "rev-vdW-DF2 relaxation of a slab, 6 runs (54 to 58 atoms): 18 to 94 s each on 16 vCPUs (AMD EPYC, Intel Xeon).", "rev-vdW-DF2 single point on a slab, with a search for lower electronic states, 3 runs (54 to 58 atoms): 11 to 107 s each on 16 vCPUs (AMD EPYC).", "r²SCAN+rVV10 single point on a slab, with a search for lower electronic states, 2 runs (54 to 58 atoms): 38 to 105 s each on 16 vCPUs (AMD EPYC, Intel Xeon).", "optB88-vdW single point on a slab, with a search for lower electronic states, 2 runs (54 to 58 atoms): 37 to 50 s each on 16 vCPUs (AMD EPYC, Intel Xeon).", "RPBE single point on a slab, with a search for lower electronic states, 2 runs (54 to 58 atoms): 16 to 29 s each on 16 vCPUs (AMD EPYC, Intel Xeon).", "rev-vdW-DF2 force constants of an adsorbate by finite differences in the DFT code (58 atoms): 317 s on 16 vCPUs (Intel Xeon)."]}